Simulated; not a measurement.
{"formula": "CsAg(NO3)2", "space_group": "C2/m", "property": "band gap", "method": {"name": "HSE06, without phonons or spin–orbit coupling, but for the values that name the coupling", "program": "dft"}, "notes": ["The nitrate ion also absorbs light near 4.1 eV, by an excitation within the ion, which a band gap leaves out (in water at 303 nm: Holliman et al., 2017, Sci. Rep. 7, 11105).", "HSE06's band edges were sought on its k-mesh, at points where the ground state's bands lie at or near their edges, and where its own levels pointed to a narrower gap. So a place that symmetry doesn't fix is usually taken from those bands, and is only rough.", "Coordinates of k are in the reciprocal axes of the conventional cell."], "values": {"band_gap_eV": 4.5, "gap_type": "direct", "valence_top_at": "near k = (0.52, 0.43, 0)", "conduction_bottom_at": "near k = (0.52, 0.43, 0)", "least_direct_gap_eV": 4.5, "band_gap_with_spin_orbit_eV": 4.47}, "structure": {"cell": {"a": 20.633, "b": 5.572, "c": 5.496, "beta": 96.13}, "sites": [["Cs", "4i", 0.0905, 0, 0.286], ["Ag", "4i", 0.3213, 0, 0.1796], ["N", "4i", 0.2597, 0, 0.6617], ["N", "4i", 0.4611, 0, 0.2344], ["O", "4i", 0.2186, 0, 0.8127], ["O", "4i", 0.2408, 0, 0.436], ["O", "4i", 0.3196, 0, 0.7322], ["O", "4i", 0.4786, 0, 0.7414], ["O", "8j", 0.0702, 0.3051, 0.7781]], "relaxed_in": "r²SCAN", "starting_structure": "a calculated one from the Materials Project"}, "ground_state": {"method": "r²SCAN", "program": "dft", "energy_above_hull_meV_per_atom": 0, "band_gap_eV": 3.04, "magnetic_order": "none"}, "notes_on_the_results": {"notes": ["The conduction bands are as low at a point near k = (0, 0.4, 0), to within 0.01 eV.", "The gap with spin–orbit coupling is HSE06's, less the 0.03 eV that the coupling takes from the gap in r²SCAN on this structure."], "on_the_method": {"known_error": "In our tests on crystals other than halides to which it gave 4 to 6 eV, HSE06 missed 14 measured band gaps by 0.4 eV on average, nearly always too narrow, and 28 edges of absorption by as much, either way."}}, "run_times": {"this_property": ["HSE06 single point with band energies (20 atoms, 25 k-points, bands at 10 k-points): 31 s on 16 vCPUs (AMD EPYC).", "r²SCAN+SOC single point with band energies (20 atoms, 36 k-points, with a search for the band edges over many further k-points): 17 s on 16 vCPUs (AMD EPYC).", "Together these used 13 vCPU-minutes.", "Of these, the runs added for a study of the band edges with spin–orbit coupling (methods run: r²SCAN+SOC) used 4.5 vCPU-minutes.", "A calculation may also rest on runs that weren't added for it."]}}